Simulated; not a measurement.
{"formula": "Li4RhO4", "space_group": "P-1", "property": "refractive index and optical absorption", "method": {"name": "r²SCAN by independent particles, moved to HSE06's gap, without excitons, local fields, phonons or spin–orbit coupling", "program": "dft", "known_error": "We have no test on magnets, and in our tests on 54 other crystals with direct gaps over 1.2 eV, it missed the refractive index measured below the gap by 3% on average."}, "notes": ["The onsets share the error of HSE06's gap. In our one test on a magnet of a 4d or 5d metal HSE06's gap was about 2 eV wider than the measured one, and in 44 magnetic insulators of 3d metals it missed by 0.7 eV on average.", "Coordinates of k are in the reciprocal axes of the conventional cell.", "The remaining notes are on the crystal's structure and ground state.", "r²SCAN can choose the wrong magnetic order, or give one to a crystal that really has none."], "caution": "Some of these results are doubtful; see the notes after them.", "values": {"refractive_index_at_long_wavelengths": 2.24, "electronic_permittivity": 5.1, "refractive_index_at_589_nm": 2.43, "refractive_index_at_589_nm_by_polarisation": {"at 9° from a": 2.81, "at 33° from b": 2.05, "at 32° from c": 2.41}, "birefringence_at_long_wavelengths": 0.764, "birefringence_at_589_nm": 0.761, "abbe_number": null, "onset_of_direct_absorption_at_1_per_μm_eV": 1.79, "onset_above_band_gap_eV": 0.14, "onset_of_direct_absorption_at_10_per_μm_eV": 1.83, "direct_absorption_at_589_nm_per_μm": 24, "efficiency_of_an_ideal_solar_cell_0.5_μm_thick_by_direct_absorption_percent": 22.1}, "structure": {"cell": {"a": 3.068, "b": 5.012, "c": 6.201, "alpha": 80.95, "beta": 75.92, "gamma": 89.22}, "sites": [["Li", "2i", 0.3115, 0.9038, 0.3838], ["Li", "2i", 0.3972, 0.3684, 0.1925], ["Rh", "1a", 0, 0, 0], ["O", "2i", 0.1483, 0.8575, 0.7047], ["O", "2i", 0.441, 0.7528, 0.1099]], "relaxed_in": "r²SCAN", "starting_structure": "a calculated one from the Alexandria database"}, "ground_state": {"method": "r²SCAN", "program": "dft", "energy_above_hull_meV_per_atom": 0, "magnetic_order": "ferromagnetic", "kind_of_order_is_decided_in_this_method": false}, "notes_on_the_results": {"notes": ["Every transition is moved up by 1.57 eV, which makes the least direct gap 1.79 eV, as in HSE06. The band gap in HSE06 is 1.65 eV, and without phonons nothing is absorbed between the two.", "The transition across r²SCAN's least direct gap, at a point near k = (0.29, 0.36, −0.1), is weak: its Kane energy 2|p|²/m is 0.09 eV, as a mean over polarisations. No transition at that point up to 3.0 eV higher has a mean Kane energy of 1 eV. But absorption is strong just above that gap, so the transition across the least direct gap doesn't describe the edge.", "Some polarisation reaches 1 per μm at 1.79 eV, and at 1.88 eV all of them do, a spread of 0.09 eV. The first polarisation lies at 10° from a and the last at 28° from b, 87° apart.", "Up to 9 eV, the mean ε₂, smoothed by 0.1 eV, has 6 peaks, of which the lowest in energy and the most prominent are 7.2 at 2.0 eV, 2.8 at 3.7 eV, 3.0 at 5.0 eV and 6.7 at 7.1 eV.", "Light of 589 nm lies above the direct gap, so the index there is the real part of a complex one, which we haven't tested and which can change fast with the wavelength. The mean index doesn't rise from 656 nm to 486, where it is 3.14 and 1.37, so it has no Abbe number.", "The mean indices, the absorption, its onsets and the efficiency are from n and k averaged over the three principal polarisations, whose permittivities are the eigenvalues of the complex tensor. The electronic permittivity is the mean of those eigenvalues in the static limit, and so needn't be the mean index squared. At 589 nm the three polarisations have indices of 2.06, 2.37 and 2.86, and coefficients 4πk/λ of 1.6, 11 and 60 per μm. The principal polarisations aren't all linear here, so their indices differ from those of linear ones, which give the birefringence. The onsets that are given for single polarisations are for linear ones, which needn't be these. Where the polarisations differ much, a real film or powder can be far from their mean, depending on its grains' size and orientation.", "Sunlight (AM1.5G) offers 24.0 mA/cm² above the band gap of 1.65 eV, of which a film 500 nm thick on a mirror, with no reflection at its front, absorbs 17.9 by direct transitions. With only the radiative loss of a perfect absorber with that gap, a film's efficiency would be 22.1%. That is as uncertain as the absorption near the edge.", "The shift exceeds the gap that it corrects, so the strength of the absorption near the edge is uncertain. Where that absorption is strong, the index is uncertain too, even at long wavelengths. In a magnet one shift for all transitions is crude, and those within an ion's own shell, which colour many such crystals, are missing.", "HSE06 can hold up moments and open a false gap in a compound of a 4d or 5d metal that is really a metal, as many ruthenates and molybdates are.", "The remaining notes are on the crystal's structure and ground state.", "The crystal's relaxation began in space group C2/m with 9 atoms in the primitive cell, and didn't keep that symmetry.", "The magnetic order is undecided, since an order that lay near or below parallel spins in rougher runs has no final run on this structure.", "Without a U, the gap in r²SCAN of a compound with moments on an open d shell can be several times too narrow.", "The ground state leaves out spin–orbit coupling, which is strong on Rh, and can change or remove the moments, and with them the order and any gap."]}, "run_times": {"this_property": ["HSE06 single point with band energies (9 atoms, 72 k-points, bands at 8 k-points, spin-polarised): 20 s on 16 vCPUs (Intel Xeon).", "r²SCAN single point with independent-particle optics (9 atoms, 400 k-points, 200-point k-mesh for the optics, 55 bands, k·p interpolation between the k-points, spin-polarised): 24 s on 16 vCPUs (Intel Xeon).", "r²SCAN single point with independent-particle optics (9 atoms, 400 k-points, 1 k-point for the optics, 16 empty bands, spin-polarised): 25 s on 16 vCPUs (Intel Xeon).", "Together these used 18 vCPU-minutes."]}}